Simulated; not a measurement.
{"formula": "CsPO2Cl2", "space_group": "Pnma", "property": "electric field gradients and quadrupole couplings", "method": {"name": "r²SCAN", "program": "dft", "known_error": "In our tests on 74 crystals, 83 quadrupole couplings of various elements lay typically 10% from the measured ones, and within 25% four times in five, though small ones can be far off."}, "notes": ["The gradients are for atoms at rest. Vzz is the tensor's principal value of largest size. A coupling is the size of eQVzz/h, for the isotope's tabulated quadrupole moment Q (Stone, IAEA, INDC(NDS)-0833, 2021). A site's number counts its element's sites in the structure's order.", "The remaining notes are on the crystal's structure and ground state.", "The gap in r²SCAN is typically 20 to 30% too narrow, by our tests."], "values": {"sites": {"Cs": {"Vzz_1e21_V_per_m2": 3.28, "asymmetry": 0.23, "isotope": "133Cs", "quadrupole_coupling_size_MHz": 0.272, "highest_NQR_line_MHz": 0.058}, "P": {"Vzz_1e21_V_per_m2": -10.4, "asymmetry": 0.38}, "O": {"Vzz_1e21_V_per_m2": 7.64, "asymmetry": 0.15, "isotope": "17O", "quadrupole_coupling_size_MHz": 4.73, "highest_NQR_line_MHz": 1.41}, "Cl1": {"Vzz_1e21_V_per_m2": 24.9, "asymmetry": 0.06, "Vzz_axis": "towards a neighbouring P", "isotope": "35Cl", "quadrupole_coupling_size_MHz": 49.3, "highest_NQR_line_MHz": 24.7}, "Cl2": {"Vzz_1e21_V_per_m2": 25.4, "asymmetry": 0.08, "Vzz_axis": "towards a neighbouring P", "isotope": "35Cl", "quadrupole_coupling_size_MHz": 50.1, "highest_NQR_line_MHz": 25.1}}}, "structure": {"cell": {"a": 9.937, "b": 6.622, "c": 8.695}, "sites": [["Cs", "4c", 0.1309, 0.25, 0.1695], ["P", "4c", 0.1026, 0.25, 0.7208], ["O", "8d", 0.1056, 0.0534, 0.8013], ["Cl", "4c", 0.2559, 0.25, 0.5594], ["Cl", "4c", 0.4384, 0.25, 0.9263]], "relaxed_in": "r²SCAN", "starting_structure": "a guess, made by putting other elements into another crystal's structure, and relaxing or resizing it with learned potentials"}, "ground_state": {"method": "r²SCAN", "program": "dft", "energy_above_hull_meV_per_atom": 0, "magnetic_order": "none"}, "notes_on_the_results": {"notes": ["By Löwdin's projections, Cl1's p orbital along the axis of Vzz holds 1.47 electrons, and the two across it 1.90 each on average; Cl2's p orbital along the axis of Vzz holds 1.48 electrons, and the two across it 1.92 each on average. These counts move charge from anions to cations, so they compare only between sites with like neighbours, and to about 0.03 electron. In our tests such counts followed large changes of a gradient, but not always those of about 10%."]}, "run_times": {"this_property": ["r²SCAN single point with electric field gradients (24 atoms, 72 k-points): 12 s on 16 vCPUs (Intel Xeon).", "r²SCAN single point (24 atoms, 72 k-points): 13 s on 16 vCPUs (Intel Xeon).", "Together these used 6.7 vCPU-minutes."]}}